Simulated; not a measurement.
{"formula": "ScInF6", "space_group": "R-3", "property": "surface energy and band edges", "of": {"face": "(0 0 0 1)", "termination": "half a plane of In, with 3 F at 1.21 Å beneath it as cut"}, "method": {"name": "r²SCAN on a slab", "program": "dft"}, "notes": ["The cut leaves half of one plane on each side, and a face that ends in a whole plane can have very different values.", "The cut breaks 11.7 In–F (2.07 Å) bonds per nm², for the two new faces together.", "The slab is bare and stoichiometric. A learned potential (PET-OMat) chose its cut and starting positions, from which r²SCAN relaxed it, with its middle held.", "The remaining notes are on the crystal's structure and ground state.", "The gap of a halide in r²SCAN is typically 25 to 35% too narrow, by our tests."], "caution": "Some of these results are doubtful; see the notes after them.", "structure": {"cell": {"a": 5.452, "c": 14.249}, "sites": [["Sc", "3a", 0, 0, 0], ["In", "3b", 0, 0, 0.5], ["F", "18f", 0.0052, 0.4027, 0.7487]], "relaxed_in": "r²SCAN", "starting_structure": "a calculated one, made by putting other elements into a structure from the Materials Project or the Crystallography Open Database and relaxing it with the learned potential PET-OMat", "slab": {"atoms": 48, "thickness_A": 14.2, "surface_cell": {"a": 5.45, "b": 9.44, "gamma": 90.0}}}, "values": {"surface_energy_J_per_m2": null, "ionisation_energy_eV": null, "electron_affinity_eV": null}, "ground_state": {"method": "r²SCAN", "program": "dft", "energy_above_hull_meV_per_atom": 1, "magnetic_order": "none"}, "notes_on_the_results": {"notes": ["More than 3.5 Å below the face, neighbouring atoms move 0.6 Å against each other as the slab relaxes, so it may no longer be a piece of this crystal. So its figures are unreliable, and none is given as a value."], "on_the_method": {"known_error": "None applies, since it gives no value."}}, "run_times": {"this_property": ["The learned potential PET-OMat, first guess at the structure, which DFT may not use (8 atoms): 10 s on 4 vCPUs (AMD EPYC).", "The learned potential PET-OMat, screening and relaxations of candidate slabs, 3 runs (at most 128 atoms): from 99 s (1 face) to 7.8 min (13 faces) on 16 vCPUs, summing to 12 min.", "r²SCAN relaxation in a fixed cell (24 atoms, 9 k-points, cell with vacuum, 6 steps): 46 s on 4 vCPUs (Intel Xeon 6975P-C).", "r²SCAN relaxation in a fixed cell, 4 runs (cell with vacuum): from 15 s (40 atoms, 9 k-points, 5 steps) to 29 s (48 atoms, 9 k-points, 7 steps) on 16 vCPUs (AMD EPYC), summing to 91 s.", "r²SCAN single point, 6 runs: from 7 s (8 atoms, 112 k-points) to 41 s (24 atoms, 16 k-points, cell with vacuum) on 4 vCPUs, summing to 1.8 min.", "r²SCAN single point, 4 runs (cell with vacuum): from 12 s (32 atoms, 12 k-points) to 18 s (48 atoms, 12 k-points) on 16 vCPUs (AMD EPYC), summing to 59 s.", "r²SCAN single point with band energies, 2 runs (cell with vacuum): 35 s (48 atoms, 12 k-points, bands at 29 k-points) and 39 s (40 atoms, 16 k-points, bands at 38 k-points) on 16 vCPUs (AMD EPYC).", "r²SCAN single point with band energies, 2 runs (8 atoms, bands at 1 k-point): 4 s (50 k-points) and 4 s (4×4×4 k-mesh) on 4 vCPUs (AMD EPYC).", "HSE06 single point with band energies (8 atoms, 50 k-points, bands at 1 k-point): 6 s on 16 vCPUs (AMD EPYC).", "HSE06 single point, 2 runs (cell with vacuum): 27 s (24 atoms, 9 k-points) and 39 s (32 atoms, 6 k-points) on 16 vCPUs (AMD EPYC).", "Together these used 4.7 vCPU-hours.", "These runs were for 3 cuts of its faces together."]}}